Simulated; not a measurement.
{"formula": "Ca2TiO4", "space_group": "Fddd", "property": "lattice thermal conductivity", "of": {"temperature_K": 600}, "method": {"name": "the phonons' Boltzmann equation with three-phonon, four-phonon and isotope scattering, and wave-like tunnelling between branches, on forces from r²SCAN", "program": "The DFT code, phono3py 4.13 and FourPhonon 1.3, with our own scripts for the force constants", "known_error": "In our test of r²SCAN near 300 K on 7 crystals with such strongly damped phonons, it was typically a factor of 1.4 from the measured value, and mostly too low."}, "notes": ["The crystal is taken as perfectly ordered, and any mixing of its elements on one kind of site, as in a solid solution, would usually lower the conductivity, and greatly if their masses differ widely.", "The conductivity is a mean over directions, for the perfect lattice as it is at 0 K, whether or not that survives to this temperature.", "The force constants were fitted to the forces in 100 randomly displaced supercells, with Born charges found by perturbation theory with r²SCAN.", "The strongest bonds set the cubic forces' share, which says little of a loosely held atom.", "The carriers' medians are weighted by the heat that each mode carries, and that of the free path needn't be the product of the other two. These medians follow whichever modes still carry the heat, so more scattering can raise them.", "Branches are counted from the lowest at each wavevector.", "The phonons' mesh has 700 wavevectors, and a listed mode's share of the heat is that of all its equivalent wavevectors together. The modes nearest Γ also stand for the longer waves that the mesh misses, so their shares, and those of the lowest frequencies, depend on the mesh.", "Tunnelling between branches is in the conductivity, and is left out of the shares of the heat and of the medians.", "Wavevectors q are in the reciprocal axes of the conventional cell.", "The remaining notes are on the crystal's structure and ground state.", "In a wide-gap oxide of Ti, V, Nb, Ta, Mo or W, the gap in r²SCAN is typically 0 to 15% below the measured edge of absorption, by our tests."], "caution": "Some of these results are doubtful; see the notes after them.", "values": {"conductivity_W_per_m_K": 2.9, "conductivity_by_axis_W_per_m_K": {"a": 2.2, "b": 3.1, "c": 3.3}, "isotopically_pure_conductivity_W_per_m_K": 2.9, "conductivity_in_100_nm_grains_W_per_m_K": 2.5, "conductivity_by_axis_within_one_100_nm_grain_W_per_m_K": {"a": 2.0, "b": 2.7, "c": 2.9}, "frequency_below_which_heat_is_carried_in_100_nm_grains_cm-1": {"50%": 91, "90%": 292}, "percent_of_heat_by_the_lowest_three_branches_in_100_nm_grains": 67, "lattice_thermal_diffusivity_mm2_per_s": 1.1, "isochoric_heat_capacity_MJ_per_m3_K": 2.68, "heat_carriers": {"median_free_path_nm": 9.1, "median_speed_km_per_s": 3.5, "median_lifetime_ps": 2.2, "percent_of_heat_capacity_that_carries_half_the_heat": 1.1}, "frequency_below_which_heat_is_carried_cm-1": {"50%": 81, "90%": 266}, "percent_of_heat_by_frequency_cm-1": {"0 to 50": 25, "50 to 100": 40, "100 to 150": 16, "150 to 200": 5, "200 to 250": 3, "250 to 300": 3, "300 to 350": 1, "350 to 400": 1, "400 to 450": 1, "over 450": 4}, "percent_of_heat_by_branch": {"1": 22, "2": 30, "3": 20, "4": 3, "5": 2, "6": 3, "7 to 42": 19}, "modes_that_carry_the_most_heat": [{"branch": 2, "at": "q = (0, 1/5, 1/5)", "equivalent_wavevectors": 4, "frequency_cm-1": 41, "speed_km_per_s": 5.0, "lifetime_ps": 15, "percent_of_heat": 3.0}, {"branch": 3, "at": "q = (0, 1/5, 0)", "equivalent_wavevectors": 2, "frequency_cm-1": 48, "speed_km_per_s": 7.2, "lifetime_ps": 11, "percent_of_heat": 2.8}, {"branch": 3, "at": "q = (0, 0, 1/5)", "equivalent_wavevectors": 2, "frequency_cm-1": 46, "speed_km_per_s": 8.3, "lifetime_ps": 8.6, "percent_of_heat": 2.3}, {"branch": 2, "at": "q = (1/7, 1/5, 1/5)", "equivalent_wavevectors": 8, "frequency_cm-1": 48, "speed_km_per_s": 4.2, "lifetime_ps": 7.4, "percent_of_heat": 2.1}, {"branch": 2, "at": "q = (0, 0, 1/5)", "equivalent_wavevectors": 2, "frequency_cm-1": 19, "speed_km_per_s": 3.5, "lifetime_ps": 41, "percent_of_heat": 2.0}, {"branch": 3, "at": "q = (0, 1/5, 1/5)", "equivalent_wavevectors": 4, "frequency_cm-1": 54, "speed_km_per_s": 6.3, "lifetime_ps": 5.0, "percent_of_heat": 1.6}, {"branch": 2, "at": "q = (0, 1/5, 2/5)", "equivalent_wavevectors": 4, "frequency_cm-1": 51, "speed_km_per_s": 5.9, "lifetime_ps": 6.5, "percent_of_heat": 1.5}, {"branch": 2, "at": "q = (0, 2/5, 1/5)", "equivalent_wavevectors": 4, "frequency_cm-1": 50, "speed_km_per_s": 6.4, "lifetime_ps": 4.8, "percent_of_heat": 1.3}], "heat_capacity_weighted_anharmonic_linewidth_percent_of_frequency": 6.0, "cubic_forces_at_classical_thermal_displacements_percent_of_harmonic": 22, "four_phonon_percent_of_heat_carrying_phonons_scattering": 12, "tunnelling_percent_of_conductivity": 26}, "structure": {"origin_choice": 2, "cell": {"a": 6.374, "b": 10.242, "c": 12.304}, "sites": [["Ca", "16f", 0.125, 0.4365, 0.125], ["Ti", "8a", 0.125, 0.125, 0.125], ["O", "32h", 0.0361, 0.2596, 0.4498]], "relaxed_in": "r²SCAN", "starting_structure": "a calculated one from the Alexandria database"}, "ground_state": {"method": "r²SCAN", "program": "dft", "energy_above_hull_meV_per_atom": 47, "magnetic_order": "none"}, "notes_on_the_results": {"notes": ["The conductivity would be 11% higher without four-phonon scattering, and 1% higher in the relaxation-time approximation.", "Our own correction for the longest sound waves, which phono3py's mesh samples poorly, gives 8% of the conductivity.", "The grains' walls are taken to scatter every phonon. The conductivity in grains includes 0.75 W/(m K) of tunnelling, which was calculated again with the walls' scattering added to the modes' widths. The values by axis within one grain include tunnelling.", "Tunnelling isn't calculated again for the mean values without four-phonon scattering and with one isotope of each element, but is held at 0.75 W/(m K).", "By the fitted force constants, the lowest optical mode at Γ is 100 cm⁻¹, moving the atoms mostly along b, with 48% of its kinetic energy on Ca, 28% on Ti and 24% on O; and the lowest mode of the waves that double the cell, at the zone-boundary point q = (0, 0, 1), is 57 cm⁻¹, moving the atoms mostly along b, with 43% of its kinetic energy on Ca, 32% on O and 25% on Ti. A mode can be low because its atoms are heavy, so these shares needn't show which atom is held most loosely.", "At 600 K its phonons are strongly damped. Heat then also shifts their frequencies, which is left out, and can change the value by a third or more.", "A separate calculation of its harmonic spectrum, by frozen waves, found no imaginary mode at its own wavevectors.", "The remaining notes are on the crystal's structure and ground state.", "The crystal lies 47 meV per atom above another structure of this formula, one built by analogy with a form of Ca₂GeO₄, in space group Pnma."]}, "run_times": {"this_property": ["Drawing of randomly displaced supercells: 2 s on 4 vCPUs (Intel Xeon).", "r²SCAN single point, 72 runs: from 6 s (70 atoms, 4 k-points) to 20 s (42 atoms, 18 k-points) on 16 vCPUs, summing to 13 min.", "r²SCAN single point, 32 runs: from 11 s (42 atoms, 4 k-points) to 33 s (42 atoms, 2×2×2 k-mesh) on 4 vCPUs (AMD EPYC), summing to 11 min.", "r²SCAN DFPT permittivity and Born charges with their ground state (14 atoms, 45 k-points, further k-points of its own for the field's response): 9 s on 16 vCPUs (AMD EPYC).", "phono3py and FourPhonon, phonon Boltzmann transport with three-phonon scattering and randomly sampled four-phonon processes, after a fit of force constants to given forces (14 atoms, 700 three-phonon q-points): 4.8 min on 16 vCPUs (Intel Xeon).", "Together these used 5.4 vCPU-hours."]}}